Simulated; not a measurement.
{"formula": "BaNiIn6", "space_group": "P4/mmm", "property": "optical response and colour of a metal", "method": {"name": "r²SCAN", "program": "dft", "known_error": "In our tests on 21 metals, its reflectance near 633 nm missed the measured one by 4 percentage points in the median, but by 19 to 28 in copper, TiN and AuAl₂, and in an earlier test by 38 in VN."}, "notes": ["The spectrum is that of independent particles, without local fields or spin–orbit coupling. The free electrons' damping isn't calculated, but taken as 0.1 eV. The transitions between bands are smeared by 0.1 eV, and their lifetimes, which would smooth peaks and dips, are left out.", "A reflectance is a flat surface's at normal incidence, and the colour is that of its mirror reflection in daylight. They and ε are means over polarisations. The film is free-standing and has that mean ε, and the sunlight is AM1.5G. The sphere is far smaller than the wavelength, and a value for a range is a mean over photon energy.", "The lowest plasmon is taken as the first energy at which ε₁ rises through zero with an ε₂ under 2, or under 5 if that zero is sharp. The strongest peak of energy loss can lie far higher. Over 8 eV ε₁ often grazes zero, so the plasmon can be many eV wide, and another zero could have counted. Its energy hasn't been tested against measurement."], "structure": {"cell": {"a": 4.716, "c": 9.228}, "sites": [["Ba", "1a", 0, 0, 0], ["Ni", "1b", 0, 0, 0.5], ["In", "2h", 0.5, 0.5, 0.1523], ["In", "4i", 0, 0.5, 0.3432]], "relaxed_in": "r²SCAN", "starting_structure": "a calculated one from the Alexandria database"}, "values": {"unscreened_plasma_energy_of_free_electrons_eV": 4.81, "least_unscreened_plasma_energy_over_polarisations_eV": 3.56, "polarisation_of_plasmon_and_onset": "across c", "lowest_plasmon_eV": 11.27, "interband_onset_eV": null, "reflectance_percent": {"450 nm": 61, "550 nm": 62, "633 nm": 57, "650 nm": 56}, "permittivity_at_633_nm": {"ε1": 2.5, "ε2": 27}, "interband_ε2": {"0.5 eV": 60, "0.75 eV": 42, "1 eV": 26, "1.25 eV": 21, "1.5 eV": 23, "2 eV": 28, "3 eV": 15, "5 eV": 4.3}, "colour_CIELAB": {"L*": 83, "a*": -3, "b*": -1, "C*": 3}, "sunlight_absorbed_by_an_opaque_piece_percent": 37, "daylight_through_a_10_nm_film_percent": 16, "width_of_hyperbolic_range_eV": 0.0, "absorption_of_a_small_sphere_in_water_um2_per_um3": {"400 to 700 nm": 12, "700 to 1350 nm": 5.7}, "mean_interband_ε2_from_800_to_2500_nm": 32}, "ground_state": {"method": "r²SCAN", "program": "dft", "energy_above_hull_meV_per_atom": 48, "magnetic_order": "none"}, "notes_on_the_results": {"notes": ["The free electrons' plasma energy is 4.81 eV (5.3 across c and 3.6 along c). The plasmon is given for light polarised across c, where the crystal conducts best. That polarisation's ε₁ first rises through zero at 1.43 eV, but with an ε₂ of 21 that is too damped to count as a plasmon. The lowest zero that is sharp, or has little loss, is the plasmon at 11.27 eV.", "Up to 8 eV, the mean ε₂ of the transitions between bands has a local peak of 28 at 2.1 eV. For light polarised across c, the ε₂ of the transitions between bands is already over 1 at 0.3 eV, the lowest energy that is looked at, so no onset is given. A clear window, in which it stays under 1 just above the plasmon, is looked for only where the plasmon lies under 5 eV.", "The absorption of a small sphere of it in water has no strong, clear peak between 0.5 and 5 eV, but rises to 111 μm² per μm³ by 5 eV. The sphere's plasmon needs ε₁ near −3.5 and a small ε₂.", "From 1.68 eV to 1.87 eV, ε₁ is negative for one polarisation and positive for another, and that is the widest of several such stretches. But to count as hyperbolic it has to be larger in size than ε₂ in both, and no such range is 0.05 eV wide. Within that stretch it comes nearest at 1.76 eV, where ε is −1.2 + 25i across c and 5.7 + 23i along c."]}, "run_times": {"this_property": ["r²SCAN single point with independent-particle optics (8 atoms, 294 k-points, 147-point k-mesh for the optics, 121 bands, k·p interpolation between the k-points): 54 s on 4 vCPUs (AMD EPYC)."]}}